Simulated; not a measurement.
{"formula": "Sr3(PO4)2", "space_group": "R-3m", "property": "electric field gradients and quadrupole couplings", "method": {"name": "r²SCAN", "program": "dft", "known_error": "In our tests on 74 crystals, 83 quadrupole couplings of various elements lay typically 10% from the measured ones, and within 25% four times in five, though small ones can be far off."}, "notes": ["The gradients are for atoms at rest. Vzz is the tensor's principal value of largest size. A coupling is the size of eQVzz/h, for the isotope's tabulated quadrupole moment Q (Stone, IAEA, INDC(NDS)-0833, 2021). A site's number counts its element's sites in the structure's order.", "The remaining notes are on the crystal's structure and ground state.", "The gap in r²SCAN is typically 20 to 30% too narrow, by our tests."], "values": {"sites": {"Sr1": {"Vzz_1e21_V_per_m2": -10.5, "asymmetry": 0.0, "isotope": "87Sr", "quadrupole_coupling_size_MHz": 77.4, "highest_NQR_line_MHz": 12.9}, "Sr2": {"Vzz_1e21_V_per_m2": -4.56, "asymmetry": 0.0, "isotope": "87Sr", "quadrupole_coupling_size_MHz": 33.7, "highest_NQR_line_MHz": 5.61}, "P": {"Vzz_1e21_V_per_m2": -0.87, "asymmetry": 0.0}, "O1": {"Vzz_1e21_V_per_m2": 8.07, "asymmetry": 0.0, "Vzz_axis": "along c (towards a neighbouring P)", "isotope": "17O", "quadrupole_coupling_size_MHz": 5.0, "highest_NQR_line_MHz": 1.5}, "O2": {"Vzz_1e21_V_per_m2": 7.89, "asymmetry": 0.33, "Vzz_axis": "towards a neighbouring P", "isotope": "17O", "quadrupole_coupling_size_MHz": 4.88, "highest_NQR_line_MHz": 1.43}}}, "structure": {"cell": {"a": 5.391, "c": 19.822}, "sites": [["Sr", "3a", 0, 0, 0], ["Sr", "6c", 0, 0, 0.2066], ["P", "6c", 0, 0, 0.4067], ["O", "6c", 0, 0, 0.3294], ["O", "18h", 0.156, 0.844, 0.5668]], "relaxed_in": "r²SCAN", "starting_structure": "a measured one from the Crystallography Open Database"}, "ground_state": {"method": "r²SCAN", "program": "dft", "energy_above_hull_meV_per_atom": 0, "magnetic_order": "none"}, "notes_on_the_results": {"notes": ["By Löwdin's projections, O1's p orbital along the axis of Vzz holds 1.55 electrons, and the two across it 1.76 each on average; O2's p orbital along the axis of Vzz holds 1.55 electrons, and the two across it 1.76 each on average. These counts move charge from anions to cations, so they compare only between sites with like neighbours, and to about 0.03 electron. They can explain a change of tens of percent in a gradient, but no smaller one."]}, "run_times": {"this_property": ["r²SCAN single point with electric field gradients (13 atoms, 245 k-points): 4 s on 4 vCPUs (AMD EPYC).", "r²SCAN single point (13 atoms, 245 k-points): 11 s on 4 vCPUs (Intel Xeon).", "Together these used 60 vCPU-seconds."]}}